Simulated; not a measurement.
{"formula": "SrAg2V4O12", "space_group": "P4/nbm", "property": "core-level shift in X-ray photoemission", "of": {"line": "O 1s", "reference": "IrO₂, in space group 136"}, "method": {"name": "r²SCAN without spin–orbit coupling, with a core electron taken out of one atom in a supercell of 76 atoms, and the valence electrons relaxed (ΔSCF). Our own script subtracts the reference crystal's result", "program": "VASP 6.6.1, with our DFT code and pydefect 0.10.1 for a charged supercell's images", "known_error": "In our tests on 16 lines of oxides with a gap, 11 shifts were 0.4 to 1.5 eV above the measured ones, by 1.1 on average, and the others, which were Ti's and those of the narrow-gap Bi₂O₂Se, were up to 0.8 below them."}, "notes": ["The hole leaves the supercell charged. The screening part includes a correction of +0.44 eV for its periodic images, with the electrons' permittivity of 4.5 that our DFT code gives in r²SCAN.", "Counted from the valence band's top, as the known error's measurements of such crystals are too, a shift tells as much of that top as of the atom's charge. Counted from the Fermi level, as most spectra are, the line would lie higher by up to that top's real distance from the conduction band. The top is r²SCAN's, whose error differs between kinds of state, so a small shift between two crystals with unlike tops may be the functional's.", "The sites of O are numbered as the structure lists them, and a value without a site is the mean over its atoms.", "A positive shift is a higher binding energy than the reference's. The initial-state part is from the level's depth in the ground state, and the screening part is positive where the hole is screened less well than in the reference. Satellites, vibrations and surfaces are left out.", "The level's depth is from the crystal's own cell, and the screening part from two runs of the supercell with the same settings, with the hole and without. There the hole's atom is a species of its own, and the others may have softer PAW files.", "The reference was calculated at its measured structure.", "The remaining notes are on the crystal's structure and ground state.", "r²SCAN puts Cu's and Ag's filled d levels too high, so such a compound's gap is typically 0.8 to 1.5 eV too narrow, and can close."], "values": {"binding_energy_from_the_valence_band_top_eV": 528.96, "binding_energy_shift_eV": -1.04, "initial_state_part_eV": -2.1, "screening_part_eV": 1.06, "binding_energy_from_the_valence_band_top_by_site_eV": {"O1": 529.34, "O2": 528.77}, "binding_energy_shift_by_site_eV": {"O1": -0.66, "O2": -1.23}, "initial_state_part_by_site_eV": {"O1": -1.76, "O2": -2.27}, "screening_part_by_site_eV": {"O1": 1.1, "O2": 1.04}, "counted_from": "the valence band's top", "reference_counted_from": "the Fermi level"}, "structure": {"origin_choice": 2, "cell": {"a": 10.543, "c": 4.976}, "sites": [["Ag", "4e", 0, 0, 0], ["Sr", "2a", 0.25, 0.25, 0], ["V", "8l", 0.5332, 0.25, 0.5], ["O", "8m", 0.1336, 0.8664, 0.3458], ["O", "16n", 0.0529, 0.1796, 0.2652]], "relaxed_in": "r²SCAN", "starting_structure": "a calculated one from the Materials Project"}, "ground_state": {"method": "r²SCAN", "program": "our DFT code", "energy_above_hull_meV_per_atom": 0, "magnetic_order": "none"}, "run_times": {"this_property": ["Our DFT code, r²SCAN DFPT permittivity and Born charges with their ground state (38 atoms, 32 k-points, further k-points of its own for the field's response): 46 s on 16 vCPUs (AMD EPYC).", "pydefect, image-charge correction: 2 s on 4 vCPUs (AMD EPYC).", "Its runs, timed or not, include those on its reference."]}}